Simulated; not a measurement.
{"formula": "LaBi3Ti3O12", "space_group": "Pc", "property": "effective masses", "method": {"name": "r²SCAN without spin–orbit coupling or phonons, as the bare bands' conductivity masses, averaged over each edge's carriers at 300 K", "program": "The DFT code and BoltzTraP2 26.3.1"}, "notes": ["A carrier's mass is the harmonic mean over directions.", "The distance to the next band is the least at one k-point, among the states within 0.1 eV of the edge.", "Spin–orbit coupling on its heavy atoms can change the masses markedly.", "Values are capped at 50 mₑ. A heavier mass is only rough, and the interpolation's noise can make it far too light.", "Coordinates of k are in the reciprocal axes of the conventional cell."], "caution": "Some of these results are doubtful; see the notes after them.", "values": {"electron_mass_mₑ": 0.96, "electron_masses_by_direction_mₑ": {"along c": 0.62, "along b": 0.67, "normal to the bc plane": "over 50"}, "electron_density_of_states_mass_mₑ": 1.4, "effective_density_of_conduction_states_at_300_K_per_cm3": 4.1e+19, "conduction_bottom_at": "Γ", "distance_to_the_next_conduction_band_eV": 0.09, "hole_mass_mₑ": 5.6, "hole_masses_by_direction_mₑ": {"along b": 2.7, "along c": 6.2, "normal to the bc plane": "over 50"}, "hole_density_of_states_mass_mₑ": 7.5, "effective_density_of_valence_states_at_300_K_per_cm3": 5.1e+20, "valence_top_at": "near k = (0, 0.2, 0)", "distance_to_the_next_valence_band_eV": 0.0}, "structure": {"cell": {"a": 16.846, "b": 5.402, "c": 5.427, "beta": 98.96}, "sites": [["La", "2a", 0.0004, 0.2475, -0.0105], ["Bi", "2a", 0.2645, 0.2603, 0.1835], ["Bi", "2a", 0.5552, 0.2296, 0.3373], ["Bi", "2a", 0.7089, 0.2717, 0.917], ["Ti", "2a", 0.129, 0.2508, 0.5686], ["Ti", "2a", 0.388, 0.2464, 0.6951], ["Ti", "2a", 0.8743, 0.2514, 0.4296], ["O", "2a", 0.0153, 0.2063, 0.4981], ["O", "2a", 0.1158, 0.4556, 0.2483], ["O", "2a", 0.141, 0.0432, 0.8481], ["O", "2a", 0.2478, 0.319, 0.5858], ["O", "2a", 0.3533, 0.0283, 0.9398], ["O", "2a", 0.3766, 0.4522, 0.375], ["O", "2a", 0.4922, 0.1967, 0.7401], ["O", "2a", 0.6311, 0.4911, 0.6027], ["O", "2a", 0.6314, 0.0095, 0.1016], ["O", "2a", 0.7688, 0.3006, 0.3683], ["O", "2a", 0.8901, 0.0072, 0.178], ["O", "2a", 0.9074, 0.4961, 0.6953]], "relaxed_in": "r²SCAN", "starting_structure": "a calculated one from the Materials Project"}, "ground_state": {"method": "r²SCAN", "program": "dft", "energy_above_hull_meV_per_atom": 0, "magnetic_order": "none"}, "notes_on_the_results": {"notes": ["Electrons, whose edge lies at Γ: 0.62 mₑ along c, 0.67 along b and 62000 normal to the bc plane, with a harmonic mean of 0.96. Their density-of-states mass, with all bands and valleys, is 1.38 mₑ. At the edge's own wavevector, the next band lies 0.12 eV higher. Among the states within 0.1 eV of the edge, that vertical distance falls to about 0.09 eV.", "Holes, whose edge lies at a point near k = (0, 0.2, 0): 2.70 mₑ along b, 6.15 along c and 270 normal to the bc plane, with a harmonic mean of 5.59. Their density-of-states mass, with all bands and valleys, is 7.50 mₑ. At the edge's own wavevector, the next band lies 0.28 eV lower. Among the states within 0.1 eV of the edge, that vertical distance falls to zero.", "HSE06 puts the conduction bottom at zone-boundary point k = (0.5, 0, 0), so the electrons' masses may differ from these.", "HSE06 puts the valence top at zone-boundary point k = (0.5, 0.5, −0.5), so the holes' masses may differ from these.", "With spin–orbit coupling the conduction bottom is at a point near k = (0.33, 0, 0), so the electrons' masses may differ from these.", "The remaining notes are on the crystal's structure and ground state.", "Without spin–orbit coupling, a wide gap in r²SCAN of an oxide of Bi is typically within about 10% of the measured edge of absorption."], "on_the_method": {"known_error": "We have no test on bands as narrow as its holes', whose masses depend strongly on the functional, and whose real carriers often hop as small polarons."}}, "run_times": {"this_property": ["r²SCAN single point with band energies, 6 runs (38 atoms, 24 k-points): from 13 s (bands at 2 k-points) to 3.6 min (bands at 320 k-points) on 16 vCPUs (AMD EPYC), summing to 11 min.", "BoltzTraP2, band interpolation and Boltzmann transport (38 atoms, 10 bands, 499 irreducible k-points): 8 s on 4 vCPUs (AMD EPYC).", "Together these used 3.0 vCPU-hours."]}}